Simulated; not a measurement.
{"formula": "GdIrIn", "space_group": "P-62m", "property": "Bader charges", "method": {"name": "r²SCAN, with Bader's analysis of the density", "program": "our DFT code", "known_error": "In our tests on over 100 crystals, our DFT code's and VASP's mean charges of an element differed by 0.01 e in the median, and by about 0.3 e at most, in perchlorates, where our DFT code's match a calculation with all the electrons."}, "notes": ["Sites are numbered by element in the order of the structure's list, and are given only where an element's atoms differ by 0.05 e or more.", "A Bader charge is not an oxidation state: in a salt it's usually smaller, and in an alloy it also counts how the atoms share the space.", "Our own script averages the atoms' charges, and gives any maximum of the density on a bond between two like atoms of a non-metal or metalloid to those atoms.", "Electrons between the atoms, as in an electride, count as an atom's unless the density has a maximum there.", "The values leave out spin–orbit coupling.", "The remaining notes are on the crystal's structure and ground state.", "A non-collinear magnetic order, of which none was calculated, may be lower.", "r²SCAN can choose the wrong magnetic order in a metal."], "caution": "The crystal's structure or ground state is in some doubt; see the notes after the results.", "structure": {"cell": {"a": 7.487, "c": 3.995}, "sites": [["Gd", "3f", 0.4082, 0, 0], ["Ir", "1a", 0, 0, 0], ["Ir", "2d", "1/3", "2/3", 0.5], ["In", "3g", 0.7461, 0, 0.5]], "relaxed_in": "r²SCAN", "starting_structure": "a calculated one from the Materials Project"}, "values": {"mean_charges_e": {"Gd": 1.55, "Ir": -1.74, "In": 0.19}, "charges_of_unlike_sites_e": {"Ir1": -1.65, "Ir2": -1.79}, "mean_basin_volumes_Å3": {"Gd": 17.3, "Ir": 27.2, "In": 20.1}}, "ground_state": {"method": "r²SCAN", "program": "our DFT code", "energy_above_hull_meV_per_atom": 0, "magnetic_order": "antiferromagnetic", "kind_of_order_is_decided_in_this_method": false}, "notes_on_the_results": {"notes": ["The remaining notes are on the crystal's structure and ground state.", "The magnetic order is undecided, since the lowest states are too close to rank with confidence."]}, "run_times": {"this_property": ["Our DFT code, r²SCAN single point with Bader charges (18 atoms, 288 k-points, spin-polarised): 1.8 min on 16 vCPUs (AMD EPYC)."]}}